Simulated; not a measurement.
{"series": "Dopants on 3.7% of the Ga sites of GaAs (8.1×10²⁰ cm⁻³)", "what_changes": "the dopant", "about": "These values are gathered from the members' own records, and the series may have further members that aren't given here. A pair of members is compared in the methods that have both. The methods disagree on it if two put it in opposite orders, each by more than any stated margin, and it's otherwise too close to tell if one is within that margin. Signs are counted likewise. A percentage is null where the mean size is within the margin. Agreement between methods doesn't show that they're right.", "quantities": [{"quantity": "free electrons for each dopant, with holes negative", "methods_and_checks": ["Plane-wave PAW calculations in VASP 6.6.1 (our patched build) of ordered supercells with the undoped lattice, on r²SCAN's structures (with rVV10 in a layered host), with no spin–orbit coupling. Our own script unfolds their bands onto the host's."], "members": [{"member": "Be", "HSE06": -1.0, "r²SCAN": -1.0, "TASK": -1.0, "LAK": -1.0}, {"member": "C", "note": "In HSE06 its carriers are neither clearly free nor clearly bound. In HSE06, r²SCAN, TASK and LAK a band edge isn't well defined.", "r²SCAN": 0.0, "TASK": 0.0, "LAK": 0.0}, {"member": "Mg", "HSE06": -1.0, "r²SCAN": -1.0, "TASK": -1.0, "LAK": -1.0}, {"member": "Si", "HSE06": 1.0, "r²SCAN": 1.0, "TASK": 1.0, "LAK": 1.0}, {"member": "Zn", "HSE06": -1.0, "r²SCAN": -1.0, "TASK": -1.0, "LAK": -1.0}, {"member": "Ge", "note": "In r²SCAN, TASK and LAK its carriers are neither clearly free nor clearly bound. In HSE06, r²SCAN, TASK and LAK a band edge isn't well defined.", "HSE06": 1.0}, {"member": "Cd", "HSE06": -1.0, "r²SCAN": -1.0, "TASK": -1.0, "LAK": -1.0}, {"member": "Sn", "note": "In TASK it mixes so much with the band that its mass is rough.", "HSE06": 1.0, "r²SCAN": 1.0, "TASK": 1.0, "LAK": 1.0}], "agreement": {"margin": 0.15, "all methods": {"on_each_member's_sign": {"agree": 6, "disagree": 0, "too_close_to_tell": 1}, "on_each_pair's_order": {"agree": 14, "disagree": 0, "too_close_to_tell": 7}}, "r²SCAN against HSE06": {"on_each_member's_sign": {"agree": 6, "disagree": 0}, "on_each_pair's_order": {"agree": 8, "disagree": 0, "too_close_to_tell": 7}, "mean_difference": 0.0, "mean_absolute_difference_as_percent_of_the_mean_size": 0.0, "mean_absolute_difference_in_changes_between_members_as_percent_of_their_mean_size": 0.0}, "TASK against HSE06": {"on_each_member's_sign": {"agree": 6, "disagree": 0}, "on_each_pair's_order": {"agree": 8, "disagree": 0, "too_close_to_tell": 7}, "mean_difference": 0.0, "mean_absolute_difference_as_percent_of_the_mean_size": 0.0, "mean_absolute_difference_in_changes_between_members_as_percent_of_their_mean_size": 0.0}, "LAK against HSE06": {"on_each_member's_sign": {"agree": 6, "disagree": 0}, "on_each_pair's_order": {"agree": 8, "disagree": 0, "too_close_to_tell": 7}, "mean_difference": 0.0, "mean_absolute_difference_as_percent_of_the_mean_size": 0.0, "mean_absolute_difference_in_changes_between_members_as_percent_of_their_mean_size": 0.0}}}, {"quantity": "the change in the gap between the host's band edges, at the undoped lattice, in eV", "methods_and_checks": ["Plane-wave PAW calculations in VASP 6.6.1 (our patched build) of ordered supercells with the undoped lattice, on r²SCAN's structures (with rVV10 in a layered host), with no spin–orbit coupling. Our own script unfolds their bands onto the host's. None of these functionals has the carriers' dynamical screening, which narrows a real doped crystal's gap, and only the hybrid has part of their exchange. The gap's narrowing by carriers missed our check: for Si in β-Ga₂O₃ and Zn in GaAs, HSE06 gave only about 12% of that inferred from measurements, and the meta-GGAs about 5%. For 11 isovalent dopants in tetrahedral hosts and In₂O₃, HSE06's change of gap, with the lattice free, always had the measured sign, and a median error of 0.02 eV, or 18% (15 to 34% in the meta-GGAs). It missed our check on the differences between one host's dopants. The array's shape matters. For 147 dopants in two shapes of cell, scaled to one concentration, r²SCAN's change of gap differed by a median of 0.012 eV (28% of it), and for one in ten by over 0.04 eV, or more than its own size. The edges are the host's own, at Γ and at Γ, and each is the mean of any states that the dopant splits, at one k-point of the cell. Its own states, a split-off one or another valley may lie further into the gap."], "members": [{"member": "Be", "HSE06": -0.009, "r²SCAN": 0.028, "TASK": 0.023, "LAK": 0.011}, {"member": "C", "note": "In HSE06 its carriers are neither clearly free nor clearly bound. In HSE06, r²SCAN, TASK and LAK a band edge isn't well defined."}, {"member": "Mg", "HSE06": -0.029, "r²SCAN": 0.003, "TASK": -0.003, "LAK": -0.012}, {"member": "Si", "HSE06": -0.158, "r²SCAN": -0.084, "TASK": -0.103, "LAK": -0.127}, {"member": "Zn", "HSE06": -0.059, "r²SCAN": -0.031, "TASK": -0.039, "LAK": -0.046}, {"member": "Ge", "note": "In r²SCAN, TASK and LAK its carriers are neither clearly free nor clearly bound. In HSE06, r²SCAN, TASK and LAK a band edge isn't well defined."}, {"member": "Cd", "HSE06": -0.126, "r²SCAN": -0.096, "TASK": -0.112, "LAK": -0.118}, {"member": "Sn", "note": "In TASK it mixes so much with the band that its mass is rough.", "HSE06": -0.087, "r²SCAN": -0.035, "TASK": -0.094, "LAK": -0.057}], "agreement": {"margin": 0.01, "all methods": {"on_each_member's_sign": {"agree": 4, "disagree": 0, "too_close_to_tell": 2}, "on_each_pair's_order": {"agree": 12, "disagree": 1, "too_close_to_tell": 2}}, "r²SCAN against HSE06": {"on_each_member's_sign": {"agree": 4, "disagree": 0, "too_close_to_tell": 2}, "on_each_pair's_order": {"agree": 13, "disagree": 1, "too_close_to_tell": 1}, "mean_difference": 0.0422, "mean_absolute_difference_as_percent_of_the_mean_size": 54.1, "mean_absolute_difference_in_changes_between_members_as_percent_of_their_mean_size": 28.3}, "TASK against HSE06": {"on_each_member's_sign": {"agree": 4, "disagree": 0, "too_close_to_tell": 2}, "on_each_pair's_order": {"agree": 13, "disagree": 0, "too_close_to_tell": 2}, "mean_difference": 0.0233, "mean_absolute_difference_as_percent_of_the_mean_size": 32.9, "mean_absolute_difference_in_changes_between_members_as_percent_of_their_mean_size": 34.8}, "LAK against HSE06": {"on_each_member's_sign": {"agree": 5, "disagree": 0, "too_close_to_tell": 1}, "on_each_pair's_order": {"agree": 14, "disagree": 0, "too_close_to_tell": 1}, "mean_difference": 0.0198, "mean_absolute_difference_as_percent_of_the_mean_size": 25.4, "mean_absolute_difference_in_changes_between_members_as_percent_of_their_mean_size": 15.9}}}, {"quantity": "the change in the gap once the lattice is free, in eV", "methods_and_checks": ["Plane-wave PAW calculations in VASP 6.6.1 (our patched build) of ordered supercells with the undoped lattice, on r²SCAN's structures (with rVV10 in a layered host), with no spin–orbit coupling. Our own script unfolds their bands onto the host's. None of these functionals has the carriers' dynamical screening, which narrows a real doped crystal's gap, and only the hybrid has part of their exchange. The gap's narrowing by carriers missed our check: for Si in β-Ga₂O₃ and Zn in GaAs, HSE06 gave only about 12% of that inferred from measurements, and the meta-GGAs about 5%. For 11 isovalent dopants in tetrahedral hosts and In₂O₃, HSE06's change of gap, with the lattice free, always had the measured sign, and a median error of 0.02 eV, or 18% (15 to 34% in the meta-GGAs). It missed our check on the differences between one host's dopants. The array's shape matters. For 147 dopants in two shapes of cell, scaled to one concentration, r²SCAN's change of gap differed by a median of 0.012 eV (28% of it), and for one in ten by over 0.04 eV, or more than its own size. The edges are the host's own, at Γ and at Γ, and each is the mean of any states that the dopant splits, at one k-point of the cell. Its own states, a split-off one or another valley may lie further into the gap. To that is added the undoped host's change of gap, in r²SCAN, under the strain that would free the doped cell."], "members": [{"member": "Be", "HSE06": 0.074, "r²SCAN": 0.111, "TASK": 0.106, "LAK": 0.094}, {"member": "C", "note": "In HSE06 its carriers are neither clearly free nor clearly bound. In HSE06, r²SCAN, TASK and LAK a band edge isn't well defined."}, {"member": "Mg", "HSE06": -0.072, "r²SCAN": -0.041, "TASK": -0.047, "LAK": -0.056}, {"member": "Si", "HSE06": -0.187, "r²SCAN": -0.112, "TASK": -0.131, "LAK": -0.156}, {"member": "Zn", "HSE06": -0.048, "r²SCAN": -0.02, "TASK": -0.028, "LAK": -0.035}, {"member": "Ge", "note": "In r²SCAN, TASK and LAK its carriers are neither clearly free nor clearly bound. In HSE06, r²SCAN, TASK and LAK a band edge isn't well defined."}, {"member": "Cd", "HSE06": -0.187, "r²SCAN": -0.156, "TASK": -0.173, "LAK": -0.179}, {"member": "Sn", "note": "In TASK it mixes so much with the band that its mass is rough.", "HSE06": -0.215, "r²SCAN": -0.163, "TASK": -0.222, "LAK": -0.185}], "agreement": {"margin": 0.01, "all methods": {"on_each_member's_sign": {"agree": 6, "disagree": 0}, "on_each_pair's_order": {"agree": 13, "disagree": 0, "too_close_to_tell": 2}}, "r²SCAN against HSE06": {"on_each_member's_sign": {"agree": 6, "disagree": 0}, "on_each_pair's_order": {"agree": 13, "disagree": 0, "too_close_to_tell": 2}, "mean_difference": 0.0423, "mean_absolute_difference_as_percent_of_the_mean_size": 32.4, "mean_absolute_difference_in_changes_between_members_as_percent_of_their_mean_size": 15.4}, "TASK against HSE06": {"on_each_member's_sign": {"agree": 6, "disagree": 0}, "on_each_pair's_order": {"agree": 14, "disagree": 0, "too_close_to_tell": 1}, "mean_difference": 0.0233, "mean_absolute_difference_as_percent_of_the_mean_size": 19.7, "mean_absolute_difference_in_changes_between_members_as_percent_of_their_mean_size": 18.9}, "LAK against HSE06": {"on_each_member's_sign": {"agree": 6, "disagree": 0}, "on_each_pair's_order": {"agree": 13, "disagree": 0, "too_close_to_tell": 2}, "mean_difference": 0.0197, "mean_absolute_difference_as_percent_of_the_mean_size": 15.1, "mean_absolute_difference_in_changes_between_members_as_percent_of_their_mean_size": 8.6}}}, {"quantity": "the Fermi level's depth into the valence band, in eV", "methods_and_checks": ["Plane-wave PAW calculations in VASP 6.6.1 (our patched build) of ordered supercells with the undoped lattice, on r²SCAN's structures (with rVV10 in a layered host), with no spin–orbit coupling. Our own script unfolds their bands onto the host's. The rise of the absorption edge, or of the Fermi level over the valence edge, missed our check: for 10 donors in oxides and GaN, HSE06's was always above the measured one, by a median of 0.24 eV, or 82%, and the meta-GGAs' by 0.23 to 0.29 eV. It had the right order in 39 of the 41 pairs of one lab's samples that differ by over 0.05 eV. Between two shapes of cell, for 120 donors and acceptors in r²SCAN, the dopant's effect on the Fermi level differed by a median of 0.006 eV (2% of its depth), and for one in ten by over 0.04 eV (9%). Its effect on the mass differed by under 4% of the mass for nine in ten."], "members": [{"member": "Be", "HSE06": 0.26, "r²SCAN": 0.246, "TASK": 0.257, "LAK": 0.243}, {"member": "Mg", "HSE06": 0.249, "r²SCAN": 0.234, "TASK": 0.243, "LAK": 0.23}, {"member": "Zn", "HSE06": 0.262, "r²SCAN": 0.248, "TASK": 0.259, "LAK": 0.243}, {"member": "Cd", "HSE06": 0.257, "r²SCAN": 0.243, "TASK": 0.251, "LAK": 0.236}], "agreement": {"margin": 0.03, "all methods": {"on_each_member's_sign": {"agree": 4, "disagree": 0}, "on_each_pair's_order": {"agree": 0, "disagree": 0, "too_close_to_tell": 6}}, "r²SCAN against HSE06": {"on_each_member's_sign": {"agree": 4, "disagree": 0}, "on_each_pair's_order": {"agree": 0, "disagree": 0, "too_close_to_tell": 6}, "mean_difference": -0.0143, "mean_absolute_difference_as_percent_of_the_mean_size": 5.5, "mean_absolute_difference_in_changes_between_members_as_percent_of_their_mean_size": null}, "TASK against HSE06": {"on_each_member's_sign": {"agree": 4, "disagree": 0}, "on_each_pair's_order": {"agree": 0, "disagree": 0, "too_close_to_tell": 6}, "mean_difference": -0.0045, "mean_absolute_difference_as_percent_of_the_mean_size": 1.8, "mean_absolute_difference_in_changes_between_members_as_percent_of_their_mean_size": null}, "LAK against HSE06": {"on_each_member's_sign": {"agree": 4, "disagree": 0}, "on_each_pair's_order": {"agree": 0, "disagree": 0, "too_close_to_tell": 6}, "mean_difference": -0.019, "mean_absolute_difference_as_percent_of_the_mean_size": 7.4, "mean_absolute_difference_in_changes_between_members_as_percent_of_their_mean_size": null}}}, {"quantity": "the holes' optical mass, in free electron masses", "methods_and_checks": ["Plane-wave PAW calculations in VASP 6.6.1 (our patched build) of ordered supercells with the undoped lattice, on r²SCAN's structures (with rVV10 in a layered host), with no spin–orbit coupling. Our own script unfolds their bands onto the host's. The masses missed our check against measured plasma energies: for 10 pairs of host and dopant, HSE06's median error was 32%, and the meta-GGAs' 19 to 34%. In HSE06, Mo in In₂O₃ got no mass, and counts as a miss. P in Ge was within 1%, Sn in In₂O₃ about 10% too light, C in GaAs 45% too heavy, and Nb in SrTiO₃ 65% too light. Two labs' masses for Al in ZnO themselves differ by a factor of 1.8. Between two shapes of cell, for 120 donors and acceptors in r²SCAN, the dopant's effect on the Fermi level differed by a median of 0.006 eV (2% of its depth), and for one in ten by over 0.04 eV (9%). Its effect on the mass differed by under 4% of the mass for nine in ten."], "members": [{"member": "Be", "HSE06": 0.402, "r²SCAN": 0.413, "TASK": 0.405, "LAK": 0.431}, {"member": "Mg", "HSE06": 0.419, "r²SCAN": 0.433, "TASK": 0.427, "LAK": 0.452}, {"member": "Zn", "HSE06": 0.4, "r²SCAN": 0.411, "TASK": 0.404, "LAK": 0.43}, {"member": "Cd", "HSE06": 0.409, "r²SCAN": 0.421, "TASK": 0.416, "LAK": 0.443}], "agreement": {"margin": 0.03, "all methods": {"on_each_member's_sign": {"agree": 4, "disagree": 0}, "on_each_pair's_order": {"agree": 0, "disagree": 0, "too_close_to_tell": 6}}, "r²SCAN against HSE06": {"on_each_member's_sign": {"agree": 4, "disagree": 0}, "on_each_pair's_order": {"agree": 0, "disagree": 0, "too_close_to_tell": 6}, "mean_difference": 0.012, "mean_absolute_difference_as_percent_of_the_mean_size": 2.9, "mean_absolute_difference_in_changes_between_members_as_percent_of_their_mean_size": null}, "TASK against HSE06": {"on_each_member's_sign": {"agree": 4, "disagree": 0}, "on_each_pair's_order": {"agree": 0, "disagree": 0, "too_close_to_tell": 6}, "mean_difference": 0.0055, "mean_absolute_difference_as_percent_of_the_mean_size": 1.3, "mean_absolute_difference_in_changes_between_members_as_percent_of_their_mean_size": null}, "LAK against HSE06": {"on_each_member's_sign": {"agree": 4, "disagree": 0}, "on_each_pair's_order": {"agree": 0, "disagree": 0, "too_close_to_tell": 6}, "mean_difference": 0.0315, "mean_absolute_difference_as_percent_of_the_mean_size": 7.7, "mean_absolute_difference_in_changes_between_members_as_percent_of_their_mean_size": null}}}, {"quantity": "the holes' optical mass over that of the undoped host's rigid bands with as many, less one, in %", "methods_and_checks": ["Plane-wave PAW calculations in VASP 6.6.1 (our patched build) of ordered supercells with the undoped lattice, on r²SCAN's structures (with rVV10 in a layered host), with no spin–orbit coupling. Our own script unfolds their bands onto the host's. Between two shapes of cell, for 120 donors and acceptors in r²SCAN, the dopant's effect on the Fermi level differed by a median of 0.006 eV (2% of its depth), and for one in ten by over 0.04 eV (9%). Its effect on the mass differed by under 4% of the mass for nine in ten."], "members": [{"member": "Be", "HSE06": 0.0, "r²SCAN": 1.0, "TASK": 2.0, "LAK": 1.0}, {"member": "Mg", "HSE06": 4.0, "r²SCAN": 6.0, "TASK": 7.0, "LAK": 6.0}, {"member": "Zn", "HSE06": 0.0, "r²SCAN": 1.0, "TASK": 1.0, "LAK": 1.0}, {"member": "Cd", "HSE06": 2.0, "r²SCAN": 3.0, "TASK": 4.0, "LAK": 4.0}], "agreement": {"margin": 8.0, "all methods": {"on_each_member's_sign": {"agree": 0, "disagree": 0, "too_close_to_tell": 4}, "on_each_pair's_order": {"agree": 0, "disagree": 0, "too_close_to_tell": 6}}, "r²SCAN against HSE06": {"on_each_member's_sign": {"agree": 0, "disagree": 0, "too_close_to_tell": 4}, "on_each_pair's_order": {"agree": 0, "disagree": 0, "too_close_to_tell": 6}, "mean_difference": 1.25, "mean_absolute_difference_as_percent_of_the_mean_size": null, "mean_absolute_difference_in_changes_between_members_as_percent_of_their_mean_size": null}, "TASK against HSE06": {"on_each_member's_sign": {"agree": 0, "disagree": 0, "too_close_to_tell": 4}, "on_each_pair's_order": {"agree": 0, "disagree": 0, "too_close_to_tell": 6}, "mean_difference": 2.0, "mean_absolute_difference_as_percent_of_the_mean_size": null, "mean_absolute_difference_in_changes_between_members_as_percent_of_their_mean_size": null}, "LAK against HSE06": {"on_each_member's_sign": {"agree": 0, "disagree": 0, "too_close_to_tell": 4}, "on_each_pair's_order": {"agree": 0, "disagree": 0, "too_close_to_tell": 6}, "mean_difference": 1.5, "mean_absolute_difference_as_percent_of_the_mean_size": null, "mean_absolute_difference_in_changes_between_members_as_percent_of_their_mean_size": null}}}, {"quantity": "the rise of the vertical absorption edge with holes, at the undoped lattice, in eV", "methods_and_checks": ["Plane-wave PAW calculations in VASP 6.6.1 (our patched build) of ordered supercells with the undoped lattice, on r²SCAN's structures (with rVV10 in a layered host), with no spin–orbit coupling. Our own script unfolds their bands onto the host's. None of these functionals has the carriers' dynamical screening, which narrows a real doped crystal's gap, and only the hybrid has part of their exchange. The rise of the absorption edge, or of the Fermi level over the valence edge, missed our check: for 10 donors in oxides and GaN, HSE06's was always above the measured one, by a median of 0.24 eV, or 82%, and the meta-GGAs' by 0.23 to 0.29 eV. It had the right order in 39 of the 41 pairs of one lab's samples that differ by over 0.05 eV."], "members": [{"member": "Be", "HSE06": 0.454, "r²SCAN": 0.478, "TASK": 0.473, "LAK": 0.443}, {"member": "Mg", "HSE06": 0.423, "r²SCAN": 0.441, "TASK": 0.433, "LAK": 0.407}, {"member": "Zn", "HSE06": 0.406, "r²SCAN": 0.422, "TASK": 0.413, "LAK": 0.387}, {"member": "Cd", "HSE06": 0.333, "r²SCAN": 0.352, "TASK": 0.332, "LAK": 0.308}], "agreement": {"margin": 0.03, "all methods": {"on_each_member's_sign": {"agree": 4, "disagree": 0}, "on_each_pair's_order": {"agree": 5, "disagree": 0, "too_close_to_tell": 1}}, "r²SCAN against HSE06": {"on_each_member's_sign": {"agree": 4, "disagree": 0}, "on_each_pair's_order": {"agree": 5, "disagree": 0, "too_close_to_tell": 1}, "mean_difference": 0.0192, "mean_absolute_difference_as_percent_of_the_mean_size": 4.8, "mean_absolute_difference_in_changes_between_members_as_percent_of_their_mean_size": 6.6}, "TASK against HSE06": {"on_each_member's_sign": {"agree": 4, "disagree": 0}, "on_each_pair's_order": {"agree": 5, "disagree": 0, "too_close_to_tell": 1}, "mean_difference": 0.00875, "mean_absolute_difference_as_percent_of_the_mean_size": 2.3, "mean_absolute_difference_in_changes_between_members_as_percent_of_their_mean_size": 16.6}, "LAK against HSE06": {"on_each_member's_sign": {"agree": 4, "disagree": 0}, "on_each_pair's_order": {"agree": 5, "disagree": 0, "too_close_to_tell": 1}, "mean_difference": -0.0178, "mean_absolute_difference_as_percent_of_the_mean_size": 4.4, "mean_absolute_difference_in_changes_between_members_as_percent_of_their_mean_size": 11.8}}}, {"quantity": "the lattice's mean linear strain over the dopants' density, in Å³", "methods_and_checks": [{"for": ["Be", "C", "Mg", "Zn", "Cd"], "about": "r²SCAN in VASP 6.6.1 (our patched build): the stress of an ordered supercell, relaxed at the undoped lattice, over the host's stiffness. Against measured lattices, for 17 dopants in Si, Ge, diamond, GaAs, GaSb and two oxides, the median error in the strain over the dopants' density was 0.25 Å³, or 9%, with every sign right, which passed our check. In those oxides, Nb's in SrTiO₃ was 1% too large, and Sn's in In₂O₃ 37% too small. It has no layered host."}, {"for": ["Si", "Ge", "Sn"], "about": "r²SCAN in VASP 6.6.1 (our patched build): the stress of an ordered supercell, relaxed at the undoped lattice, over the host's stiffness. Against measured lattices, for 17 dopants in Si, Ge, diamond, GaAs, GaSb and two oxides, the median error in the strain over the dopants' density was 0.25 Å³, or 9%, with every sign right, which passed our check. In those oxides, Nb's in SrTiO₃ was 1% too large, and Sn's in In₂O₃ 37% too small. It has no layered host. "}], "members": [{"member": "Be", "r²SCAN": -4.26}, {"member": "C", "note": "In HSE06 its carriers are neither clearly free nor clearly bound. In HSE06, r²SCAN, TASK and LAK a band edge isn't well defined.", "r²SCAN": -6.08}, {"member": "Mg", "r²SCAN": 2.25}, {"member": "Si", "r²SCAN": 1.46}, {"member": "Zn", "r²SCAN": -0.55}, {"member": "Ge", "note": "In r²SCAN, TASK and LAK its carriers are neither clearly free nor clearly bound. In HSE06, r²SCAN, TASK and LAK a band edge isn't well defined.", "r²SCAN": 2.65}, {"member": "Cd", "r²SCAN": 3.11}, {"member": "Sn", "note": "In TASK it mixes so much with the band that its mass is rough.", "r²SCAN": 6.55}]}, {"quantity": "the scattering potential for holes, in eV Å³", "methods_and_checks": ["Plane-wave PAW calculations in VASP 6.6.1 (our patched build) of ordered supercells with the undoped lattice, on r²SCAN's structures (with rVV10 in a layered host), with no spin–orbit coupling. Our own script unfolds their bands onto the host's. The array folds host states near the valence edge onto each other, and the dopant's self-consistent potential mixes them. The scattering potential is the root-mean-square matrix element between those that first become nearly level, about 0.34 eV from the edge and 0.64 Å⁻¹ apart, times the cell's volume. Where a second band is nearly level at the same wavevector, the mean includes the element with it too, which may be zero by symmetry. In the Born approximation the rate of scattering between them goes as its square. It isn't a mobility, and says nothing of scattering between other states. It's left out where the dopant mixes them strongly with further levels. It hasn't been checked against measurements."], "members": [{"member": "Be", "HSE06": 12.0, "r²SCAN": 12.0, "TASK": 13.0, "LAK": 13.0}, {"member": "Mg", "HSE06": 29.0, "r²SCAN": 29.0, "TASK": 28.0, "LAK": 28.0}, {"member": "Zn", "HSE06": 33.0, "r²SCAN": 34.0, "TASK": 34.0, "LAK": 35.0}], "agreement": {"margin": 10.0, "all methods": {"on_each_member's_sign": {"agree": 3, "disagree": 0}, "on_each_pair's_order": {"agree": 2, "disagree": 0, "too_close_to_tell": 1}}, "r²SCAN against HSE06": {"on_each_member's_sign": {"agree": 3, "disagree": 0}, "on_each_pair's_order": {"agree": 2, "disagree": 0, "too_close_to_tell": 1}, "mean_difference": 0.333, "mean_absolute_difference_as_percent_of_the_mean_size": 1.4, "mean_absolute_difference_in_changes_between_members_as_percent_of_their_mean_size": 4.8}, "TASK against HSE06": {"on_each_member's_sign": {"agree": 3, "disagree": 0}, "on_each_pair's_order": {"agree": 2, "disagree": 0, "too_close_to_tell": 1}, "mean_difference": 0.333, "mean_absolute_difference_as_percent_of_the_mean_size": 4.1, "mean_absolute_difference_in_changes_between_members_as_percent_of_their_mean_size": 9.5}, "LAK against HSE06": {"on_each_member's_sign": {"agree": 3, "disagree": 0}, "on_each_pair's_order": {"agree": 2, "disagree": 0, "too_close_to_tell": 1}, "mean_difference": 0.667, "mean_absolute_difference_as_percent_of_the_mean_size": 5.4, "mean_absolute_difference_in_changes_between_members_as_percent_of_their_mean_size": 14.3}}}, {"quantity": "the Fermi level's depth into the conduction band, in eV", "methods_and_checks": ["Plane-wave PAW calculations in VASP 6.6.1 (our patched build) of ordered supercells with the undoped lattice, on r²SCAN's structures (with rVV10 in a layered host), with no spin–orbit coupling. Our own script unfolds their bands onto the host's. The rise of the absorption edge, or of the Fermi level over the valence edge, missed our check: for 10 donors in oxides and GaN, HSE06's was always above the measured one, by a median of 0.24 eV, or 82%, and the meta-GGAs' by 0.23 to 0.29 eV. It had the right order in 39 of the 41 pairs of one lab's samples that differ by over 0.05 eV. Between two shapes of cell, for 120 donors and acceptors in r²SCAN, the dopant's effect on the Fermi level differed by a median of 0.006 eV (2% of its depth), and for one in ten by over 0.04 eV (9%). Its effect on the mass differed by under 4% of the mass for nine in ten."], "members": [{"member": "Si", "HSE06": 0.807, "r²SCAN": 0.78, "TASK": 0.687, "LAK": 0.648}, {"member": "Sn", "note": "In TASK it mixes so much with the band that its mass is rough.", "HSE06": 0.783, "r²SCAN": 0.772, "TASK": 0.684, "LAK": 0.627}], "agreement": {"margin": 0.03, "all methods": {"on_each_member's_sign": {"agree": 2, "disagree": 0}, "on_each_pair's_order": {"agree": 0, "disagree": 0, "too_close_to_tell": 1}}, "r²SCAN against HSE06": {"on_each_member's_sign": {"agree": 2, "disagree": 0}, "on_each_pair's_order": {"agree": 0, "disagree": 0, "too_close_to_tell": 1}, "mean_difference": -0.019, "mean_absolute_difference_as_percent_of_the_mean_size": 2.4, "mean_absolute_difference_in_changes_between_members_as_percent_of_their_mean_size": null}, "TASK against HSE06": {"on_each_member's_sign": {"agree": 2, "disagree": 0}, "on_each_pair's_order": {"agree": 0, "disagree": 0, "too_close_to_tell": 1}, "mean_difference": -0.109, "mean_absolute_difference_as_percent_of_the_mean_size": 13.8, "mean_absolute_difference_in_changes_between_members_as_percent_of_their_mean_size": null}, "LAK against HSE06": {"on_each_member's_sign": {"agree": 2, "disagree": 0}, "on_each_pair's_order": {"agree": 0, "disagree": 0, "too_close_to_tell": 1}, "mean_difference": -0.158, "mean_absolute_difference_as_percent_of_the_mean_size": 19.8, "mean_absolute_difference_in_changes_between_members_as_percent_of_their_mean_size": null}}}, {"quantity": "the electrons' optical mass, in free electron masses", "methods_and_checks": ["Plane-wave PAW calculations in VASP 6.6.1 (our patched build) of ordered supercells with the undoped lattice, on r²SCAN's structures (with rVV10 in a layered host), with no spin–orbit coupling. Our own script unfolds their bands onto the host's. The masses missed our check against measured plasma energies: for 10 pairs of host and dopant, HSE06's median error was 32%, and the meta-GGAs' 19 to 34%. In HSE06, Mo in In₂O₃ got no mass, and counts as a miss. P in Ge was within 1%, Sn in In₂O₃ about 10% too light, C in GaAs 45% too heavy, and Nb in SrTiO₃ 65% too light. Two labs' masses for Al in ZnO themselves differ by a factor of 1.8. Between two shapes of cell, for 120 donors and acceptors in r²SCAN, the dopant's effect on the Fermi level differed by a median of 0.006 eV (2% of its depth), and for one in ten by over 0.04 eV (9%). Its effect on the mass differed by under 4% of the mass for nine in ten."], "members": [{"member": "Si", "HSE06": 0.203, "r²SCAN": 0.205, "TASK": 0.213, "LAK": 0.218}, {"member": "Sn", "note": "In TASK it mixes so much with the band that its mass is rough.", "HSE06": 0.204, "r²SCAN": 0.207, "TASK": 0.227, "LAK": 0.22}], "agreement": {"margin": 0.02, "all methods": {"on_each_member's_sign": {"agree": 2, "disagree": 0}, "on_each_pair's_order": {"agree": 0, "disagree": 0, "too_close_to_tell": 1}}, "r²SCAN against HSE06": {"on_each_member's_sign": {"agree": 2, "disagree": 0}, "on_each_pair's_order": {"agree": 0, "disagree": 0, "too_close_to_tell": 1}, "mean_difference": 0.0025, "mean_absolute_difference_as_percent_of_the_mean_size": 1.2, "mean_absolute_difference_in_changes_between_members_as_percent_of_their_mean_size": null}, "TASK against HSE06": {"on_each_member's_sign": {"agree": 2, "disagree": 0}, "on_each_pair's_order": {"agree": 0, "disagree": 0, "too_close_to_tell": 1}, "mean_difference": 0.0165, "mean_absolute_difference_as_percent_of_the_mean_size": 8.1, "mean_absolute_difference_in_changes_between_members_as_percent_of_their_mean_size": null}, "LAK against HSE06": {"on_each_member's_sign": {"agree": 2, "disagree": 0}, "on_each_pair's_order": {"agree": 0, "disagree": 0, "too_close_to_tell": 1}, "mean_difference": 0.0155, "mean_absolute_difference_as_percent_of_the_mean_size": 7.6, "mean_absolute_difference_in_changes_between_members_as_percent_of_their_mean_size": null}}}, {"quantity": "the electrons' optical mass over that of the undoped host's rigid bands with as many, less one, in %", "methods_and_checks": ["Plane-wave PAW calculations in VASP 6.6.1 (our patched build) of ordered supercells with the undoped lattice, on r²SCAN's structures (with rVV10 in a layered host), with no spin–orbit coupling. Our own script unfolds their bands onto the host's. Between two shapes of cell, for 120 donors and acceptors in r²SCAN, the dopant's effect on the Fermi level differed by a median of 0.006 eV (2% of its depth), and for one in ten by over 0.04 eV (9%). Its effect on the mass differed by under 4% of the mass for nine in ten."], "members": [{"member": "Si", "HSE06": 0.0, "r²SCAN": 1.0, "TASK": 0.0, "LAK": 1.0}, {"member": "Sn", "note": "In TASK it mixes so much with the band that its mass is rough.", "HSE06": 1.0, "r²SCAN": 2.0, "TASK": 7.0, "LAK": 2.0}], "agreement": {"margin": 8.0, "all methods": {"on_each_member's_sign": {"agree": 0, "disagree": 0, "too_close_to_tell": 2}, "on_each_pair's_order": {"agree": 0, "disagree": 0, "too_close_to_tell": 1}}, "r²SCAN against HSE06": {"on_each_member's_sign": {"agree": 0, "disagree": 0, "too_close_to_tell": 2}, "on_each_pair's_order": {"agree": 0, "disagree": 0, "too_close_to_tell": 1}, "mean_difference": 1.0, "mean_absolute_difference_as_percent_of_the_mean_size": null, "mean_absolute_difference_in_changes_between_members_as_percent_of_their_mean_size": null}, "TASK against HSE06": {"on_each_member's_sign": {"agree": 0, "disagree": 0, "too_close_to_tell": 2}, "on_each_pair's_order": {"agree": 0, "disagree": 0, "too_close_to_tell": 1}, "mean_difference": 3.0, "mean_absolute_difference_as_percent_of_the_mean_size": null, "mean_absolute_difference_in_changes_between_members_as_percent_of_their_mean_size": null}, "LAK against HSE06": {"on_each_member's_sign": {"agree": 0, "disagree": 0, "too_close_to_tell": 2}, "on_each_pair's_order": {"agree": 0, "disagree": 0, "too_close_to_tell": 1}, "mean_difference": 1.0, "mean_absolute_difference_as_percent_of_the_mean_size": null, "mean_absolute_difference_in_changes_between_members_as_percent_of_their_mean_size": null}}}, {"quantity": "the rise of the vertical absorption edge with electrons, at the undoped lattice, in eV", "methods_and_checks": ["Plane-wave PAW calculations in VASP 6.6.1 (our patched build) of ordered supercells with the undoped lattice, on r²SCAN's structures (with rVV10 in a layered host), with no spin–orbit coupling. Our own script unfolds their bands onto the host's. None of these functionals has the carriers' dynamical screening, which narrows a real doped crystal's gap, and only the hybrid has part of their exchange. The rise of the absorption edge, or of the Fermi level over the valence edge, missed our check: for 10 donors in oxides and GaN, HSE06's was always above the measured one, by a median of 0.24 eV, or 82%, and the meta-GGAs' by 0.23 to 0.29 eV. It had the right order in 39 of the 41 pairs of one lab's samples that differ by over 0.05 eV."], "members": [{"member": "Si", "HSE06": 0.688, "r²SCAN": 0.735, "TASK": 0.63, "LAK": 0.556}, {"member": "Sn", "note": "In TASK it mixes so much with the band that its mass is rough.", "HSE06": 0.735, "r²SCAN": 0.776, "TASK": 0.636, "LAK": 0.605}], "agreement": {"margin": 0.03, "all methods": {"on_each_member's_sign": {"agree": 2, "disagree": 0}, "on_each_pair's_order": {"agree": 0, "disagree": 0, "too_close_to_tell": 1}}, "r²SCAN against HSE06": {"on_each_member's_sign": {"agree": 2, "disagree": 0}, "on_each_pair's_order": {"agree": 1, "disagree": 0}, "mean_difference": 0.044, "mean_absolute_difference_as_percent_of_the_mean_size": 6.2, "mean_absolute_difference_in_changes_between_members_as_percent_of_their_mean_size": 12.8}, "TASK against HSE06": {"on_each_member's_sign": {"agree": 2, "disagree": 0}, "on_each_pair's_order": {"agree": 0, "disagree": 0, "too_close_to_tell": 1}, "mean_difference": -0.0785, "mean_absolute_difference_as_percent_of_the_mean_size": 11.0, "mean_absolute_difference_in_changes_between_members_as_percent_of_their_mean_size": 87.2}, "LAK against HSE06": {"on_each_member's_sign": {"agree": 2, "disagree": 0}, "on_each_pair's_order": {"agree": 1, "disagree": 0}, "mean_difference": -0.131, "mean_absolute_difference_as_percent_of_the_mean_size": 18.4, "mean_absolute_difference_in_changes_between_members_as_percent_of_their_mean_size": 4.3}}}]}